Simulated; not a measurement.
{"formula": "SrCuH2F8", "space_group": "P-1", "property": "relaxed structure and formation energy", "method": {"name": "r²SCAN", "program": "dft", "known_error": "On oxides and halides in our tests, it missed measured formation enthalpies by 0.07 eV per atom and volumes by 1% on average. Its competing phases and elements may have used any of our builds. Put on one zero, their energies agreed within 0.13 meV per atom in nine of ten, but about one magnetic run in fifty ended in another state."}, "notes": ["DFT took every step of the relaxation. No distortion of lower symmetry was looked for, except any that an order of spins or orbitals brings, so the crystal may be unstable against one.", "The hull is built from a list of measured and predicted phases of these elements, in the same method. Most of those were relaxed by a learned potential and then loosely by DFT, which in a few left the potential's cell as it was.", "In our tests the cohesive energies of 22 transition metals missed by 0.4 eV per atom on average, and a compound carries its elements' errors in proportion.", "A label such as F1 counts that element's sites, in the structure's order.", "The formation energy is relative to fcc Sr (ferromagnetic in r²SCAN, unlike the real metal; the moments lower that metal by about 8 meV per Sr atom), fcc Cu, H₂ molecules and F₂ molecules.", "Our list of phases has no other structure of this formula, so none was compared.", "Its gap is called direct or indirect in the zone of the magnetic cell, which is twice as large as the crystal's primitive cell and folds its bands.", "r²SCAN can choose the wrong magnetic order, or give one to a crystal that really has none."], "caution": "Some of these results are doubtful; see the notes after them.", "values": {"formation_energy_eV_per_atom": -2.169, "energy_above_hull_meV_per_atom": 26, "cohesive_energy_eV_per_atom": 3.62, "band_gap_eV": 0.86, "gap_is_direct": false, "least_direct_gap_eV": 0.88, "density_g_per_cm3": 3.66, "volume_Å3_per_atom": 11.52, "magnetic_order": "antiferromagnetic", "kind_of_order_is_decided_in_this_method": false, "net_moment_μB_per_formula_unit": 0.0, "dimensions_of_bonding": 3, "is_polar": false, "nearest_neighbours_Å": {"H–F": 0.98, "Cu–F": 1.76, "Sr–F": 2.54}, "neighbours": {"Sr": "10 F at 2.54 to 2.85 Å", "Cu": "6 F (2 at 1.76, 2 at 1.79 and 2 at 1.92 Å) [CuF₆ octahedron, angles 86 to 94°]", "H": "1 F at 0.98 Å, facing 1 F at 1.44 Å (F–H···F 170°)", "F1": "1 H at 1.44 Å (bonded to another atom), 1 Cu at 1.92 Å and 1 Sr at 2.58 Å", "F2 and F3": "1 Cu at 1.76 to 1.79 Å and 1 Sr at 2.54 to 2.60 Å", "F4": "1 H at 0.98 Å and 2 Sr at 2.61 and 2.85 Å (Sr–F–Sr 125°)"}, "shortest_distances_of_other_pairs_Å": {"Sr–Cu": 3.57}, "lowest_mixture_of_other_formulas": [{"formula": "Sr(HF2)2", "space_group": "Fddd", "share_of_atoms": 0.583, "formation_energy_eV_per_atom": -2.805, "structure_is_by_analogy": true}, {"formula": "CuF3", "space_group": "R-3c", "share_of_atoms": 0.333, "formation_energy_eV_per_atom": -1.662, "structure_is_from": "our own calculations"}, {"formula": "F2", "space_group": "C2/c", "share_of_atoms": 0.083, "formation_energy_eV_per_atom": -0.048, "structure_is_from": "the Materials Project"}], "energy_above_that_mixture_meV_per_atom": 26}, "structure": {"cell": {"a": 5.288, "b": 4.855, "c": 5.558, "alpha": 90.41, "beta": 97.69, "gamma": 101.89}, "sites": [["Sr", "1a", 0, 0, 0], ["Cu", "1f", -0.5, 0, 0.5], ["H", "2i", 0.3596, 0.6138, 0.8199], ["F", "2i", 0.4038, 0.2758, 0.2793], ["F", "2i", 0.1894, 0.7921, 0.3971], ["F", "2i", 0.3674, 0.1361, 0.7433], ["F", "2i", 0.1986, 0.572, 0.8942]], "relaxed_in": "r²SCAN", "before_relaxation": {"source": "a calculated one from the Alexandria database", "space_group": "P-1", "cell": {"a": 4.661, "b": 5.126, "c": 7.092, "alpha": 100.08, "beta": 92.26, "gamma": 109.59}, "sites": [["Sr", "1a", 0, 0, 0], ["Cu", "1b", 0, 0, 0.5], ["H", "2i", 0.2981, 0.5219, 0.8221], ["F", "2i", 0.2199, 0.2051, 0.3361], ["F", "2i", 0.2309, 0.7849, 0.4835], ["F", "2i", 0.2518, 0.2617, 0.7489], ["F", "2i", 0.3393, 0.713, 0.9203]]}}, "notes_on_the_results": {"notes": ["The lowest orders that were compared lie within 1 meV per magnetic atom of each other, so in this method the crystal would order only below about 10 K, if at all, unless other pairs of spins couple more strongly.", "Through its 10 F, Sr shares edges with 2 Sr and 2 Cu, and corners with 2 Cu. Through its 6 F, Cu shares edges with 2 Sr, and corners with 2 Sr.", "Started from a learned potential's guess instead, DFT relaxes the crystal into another form, which isn't clearly lower.", "The magnetic order is undecided, since the lowest states are too close to rank with confidence.", "The gap depends on the order: in r²SCAN and on the same k-points, another state, with a net moment of 1.0 μB per formula unit, has a gap that is 0.07 eV narrower.", "Without a U, the gap in r²SCAN of a compound with moments on an open d shell can be several times too narrow."]}, "run_times": {"relaxation_and_ground_state": ["The learned potential PET-MAD, first guess at the structure, which DFT may not use (12 atoms): 21 s on 4 vCPUs (AMD EPYC).", "r²SCAN single point, 4 runs (12 atoms): from 6 s (75 k-points, spin-polarised) to 9 s (60 k-points, spin-polarised) on 4 vCPUs (AMD EPYC), summing to 29 s.", "r²SCAN single point, 34 runs (spin-polarised): from 4 s (12 atoms, 144 k-points, light settings) to 12 s (24 atoms, 160 k-points) on 16 vCPUs (AMD EPYC), summing to 3.9 min.", "r²SCAN relaxation, 4 runs (12 atoms, spin-polarised): from 5 s (64 k-points, 2 steps) to 13 s (60 k-points, 15 steps) on 16 vCPUs (AMD EPYC), summing to 38 s.", "r²SCAN single point with band energies, 2 runs (24 atoms, 144 k-points, spin-polarised): 19 s (bands at 30 k-points) and 23 s (bands at 275 k-points) on 16 vCPUs (AMD EPYC).", "Together these used 86 vCPU-minutes."]}}